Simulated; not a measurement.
{"formula": "NaCoH2BP2O9", "space_group": "P2_1/c", "property": "relaxed structure and formation energy", "method": {"name": "r²SCAN+U (U = 2.3 eV on Co)", "program": "dft", "known_error": "On oxides and halides with a U in our tests, it missed measured formation enthalpies by 0.03 eV per atom and volumes by 1% on average. Its competing phases and elements may have used any of our builds. Put on one zero, their energies agreed within 0.13 meV per atom in nine of ten, but about one magnetic run in fifty ended in another state."}, "notes": ["A learned potential took the relaxation's first steps, and DFT finished it. No distortion of lower symmetry was looked for, except any that an order of spins or orbitals brings, so the crystal may be unstable against one.", "The hull is built from a list of measured and predicted phases of these elements, in the same method. Most of those were relaxed by a learned potential and then loosely by DFT, which in a few left the potential's cell as it was.", "The energies of the metals with a U, and of O₂, F₂ and Cl₂, each have a shift that is fitted to measured formation enthalpies.", "A label such as H1 counts that element's sites, in the structure's order.", "Our list of phases has no other structure of this formula, so none was compared.", "In our tests on oxides, the gap in r²SCAN with a U missed measured ones by 0.5 eV on average, and was about as often too wide as too narrow.", "r²SCAN+U can choose the wrong magnetic order, or give one to a crystal that really has none."], "caution": "Some of these results are doubtful; see the notes after them.", "values": {"formation_energy_eV_per_atom": -2.17, "energy_above_hull_meV_per_atom": 0, "band_gap_eV": 3.81, "gap_is_direct": true, "least_direct_gap_eV": 3.81, "density_g_per_cm3": 2.94, "volume_Å3_per_atom": 10.61, "magnetic_order": "ferromagnetic", "kind_of_order_is_decided_in_this_method": false, "net_moment_μB_per_formula_unit": 3.0, "dimensions_of_bonding": 3, "is_polar": false, "nearest_neighbours_Å": {"H–O": 0.97, "B–O": 1.45, "P–O": 1.49, "Co–O": 2.01, "Na–O": 2.31}, "neighbours": {"Na": "6 O at 2.31 to 2.65 Å", "Co": "6 O at 2.01 to 2.19 Å [CoO₆ octahedron, angles 79 to 98°]", "H1": "1 O at 1.01 Å, facing 1 O at 1.53 Å (O–H···O 177°)", "H2": "1 O at 0.97 Å, facing 1 O at 1.97 Å (O–H···O 172°)", "B": "4 O at 1.45 to 1.49 Å", "P1 and P2": "4 O at 1.49 to 1.58 Å", "O1, O5 and O6": "1 B at 1.47 to 1.49 Å, 1 P at 1.56 to 1.58 Å (B–O–P 119 to 137°) and 1 Na at 2.50 to 2.65 Å", "O2 and O7": "1 P at 1.49 to 1.51 Å, 1 Co at 2.01 to 2.09 Å and 1 Na at 2.31 to 2.41 Å", "O3": "1 H at 1.01 Å, 1 P at 1.58 Å and 1 Na at 2.40 Å", "O4": "1 P at 1.52 Å and 2 Co at 2.09 and 2.17 Å", "O8": "1 H at 0.97 Å, 1 B at 1.45 Å and 1 Co at 2.07 Å (B–O–Co 119°)", "O9": "1 P at 1.53 Å and 1 Co at 2.19 Å (P–O–Co 123°)"}, "shortest_distances_of_other_pairs_Å": {"Co–Co": 3.28, "Na–Co": 3.31}, "lowest_mixture_of_other_formulas": [{"formula": "CoBPO4(OH)2", "space_group": "P3_121", "share_of_atoms": 0.344, "formation_energy_eV_per_atom": -1.993, "structure_is_from": "the Materials Project"}, {"formula": "NaCo3(HPO4)2(PO4)", "space_group": "C2/c", "share_of_atoms": 0.219, "formation_energy_eV_per_atom": -2.037, "structure_is_from": "the Materials Project"}, {"formula": "NaH2PO4", "space_group": "P2_1/c", "share_of_atoms": 0.167, "formation_energy_eV_per_atom": -1.996, "structure_is_from": "the Materials Project"}, {"formula": "Na3BP2O8", "space_group": "C2/c", "share_of_atoms": 0.146, "formation_energy_eV_per_atom": -2.558, "structure_is_from": "the Materials Project"}, {"formula": "BPO4", "space_group": "I-4", "share_of_atoms": 0.125, "formation_energy_eV_per_atom": -2.579, "structure_is_from": "the Materials Project"}], "energy_above_that_mixture_meV_per_atom": -11}, "measured": ["Measured on NaCoBP2O8(H2O) (monoclinic): density 2.905 g/cm³ (calculated from X-ray cell)."], "structure": {"cell": {"a": 6.52, "b": 11.348, "c": 9.622, "beta": 107.44}, "sites": [["Na", "4e", 0.0722, 0.187, 0.0527], ["Co", "4e", 0.3815, 0.0758, 0.5992], ["H", "4e", 0.2597, 0.6718, 0.709], ["H", "4e", 0.423, 0.6391, 0.2271], ["B", "4e", 0.2681, 0.5468, 0.3488], ["P", "4e", 0.077, 0.5627, 0.8166], ["P", "4e", 0.4684, 0.1733, 0.9332], ["O", "4e", 0.0324, 0.5481, 0.2748], ["O", "4e", 0.0702, 0.1143, 0.605], ["O", "4e", 0.1046, 0.6557, 0.7014], ["O", "4e", 0.301, 0.5301, 0.9123], ["O", "4e", 0.3065, 0.6441, 0.4541], ["O", "4e", 0.3177, 0.066, 0.9285], ["O", "4e", 0.3642, 0.2248, 0.4835], ["O", "4e", 0.3951, 0.5579, 0.2486], ["O", "4e", 0.4926, 0.6934, 0.7137]], "relaxed_in": "r²SCAN+U (U = 2.3 eV on Co)", "before_relaxation": {"source": "a calculated one from the Materials Project", "space_group": "P2_1/c", "cell": {"a": 6.586, "b": 11.499, "c": 9.724, "beta": 107.14}, "sites": [["Na", "4e", 0.0698, 0.187, 0.0516], ["Co", "4e", 0.3813, 0.0764, 0.5986], ["H", "4e", 0.262, 0.6712, 0.7097], ["H", "4e", 0.424, 0.6362, 0.2257], ["B", "4e", 0.2693, 0.5446, 0.3481], ["P", "4e", 0.0762, 0.5626, 0.8174], ["P", "4e", 0.4711, 0.1729, 0.9349], ["O", "4e", 0.0347, 0.5469, 0.2747], ["O", "4e", 0.0703, 0.1146, 0.6039], ["O", "4e", 0.1061, 0.6554, 0.7037], ["O", "4e", 0.2988, 0.5283, 0.9122], ["O", "4e", 0.3064, 0.6414, 0.4528], ["O", "4e", 0.3174, 0.0673, 0.9275], ["O", "4e", 0.3689, 0.2257, 0.4868], ["O", "4e", 0.3965, 0.5553, 0.2479], ["O", "4e", 0.4874, 0.6944, 0.711]]}}, "notes_on_the_results": {"notes": ["Its formula gives only the ratio of its atoms. Judged by their distances, some form H4B2P4O18 groups.", "Another state ties with parallel spins, which are shown by convention.", "Through its 6 O, Na shares edges with 1 Co, 1 B and 1 P, and corners with 1 B and 4 P. Through its 6 O, Co shares edges with 1 Na and 1 Co, and corners with 1 B and 5 P. Through its 4 O, B shares an edge with 1 Na, and corners with 1 Na, 1 Co and 3 P. Through its 4 O, P1 shares corners with 3 Na, 3 Co and 1 B. Through its 4 O, P2 shares an edge with 1 Na, and corners with 1 Na, 2 Co and 2 B.", "The formation energy is relative to bcc Na, Co's fitted energy, H₂ molecules, α-rhombohedral B, black P (measured enthalpies usually start from red P or else from white P, which lies higher) and O₂'s fitted energy.", "The relaxed crystal is itself among the listed phases, one from the Materials Project, and the Materials Project or the COD lists a sample in its space group.", "The magnetic order is undecided, since the lowest states are too close to rank with confidence.", "Occupations of the d shells' natural orbitals, out of 1 for each spin, with U = 2.3 eV on Co: Co, majority 1.00 × 4, 0.99 and minority 1.00 × 2, 0.10, 0.09, 0.03.", "The electrons with a U may settle in several states, and this is the lowest that a search found in this cell.", "The band gap is direct, at the zone-boundary point k = (0.5, 0, 0). Both edges of the gap belong to the minority spin. The conduction bands are as low at Γ, to within 0.01 eV. Here k is in the reciprocal axes of the conventional cell."]}, "run_times": {"relaxation_and_ground_state": ["The learned potential PET-OMat, first guess at the structure, which DFT may not use (64 atoms): 16 s on 4 vCPUs (AMD EPYC).", "r²SCAN+U single point, 27 runs: from 9 s (64 atoms, 12 k-points, light settings) to 3.0 min (128 atoms, 36 k-points, spin-polarised) on 16 vCPUs (AMD EPYC), summing to 17 min.", "r²SCAN+U search for the lowest filling of the orbitals, 2 runs (64 atoms, 6 k-points, spin-polarised, light settings): 37 s to 2.7 min each on 16 vCPUs (AMD EPYC).", "r²SCAN+U relaxation (64 atoms, 12 k-points, spin-polarised, 9 steps): 55 s on 16 vCPUs (AMD EPYC).", "r²SCAN+U single point with band energies, 2 runs (64 atoms, 72 k-points, spin-polarised): 70 s (bands at 22 k-points) and 2.2 min (bands at 70 k-points) on 16 vCPUs (AMD EPYC).", "Together these used 6.6 vCPU-hours."]}}